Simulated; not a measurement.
{"formula": "La3Y4Te8", "space_group": "C2/m", "property": "Bader charges", "method": {"name": "r²SCAN+rVV10, with Bader's analysis of the density", "program": "our DFT code", "known_error": "In our tests on over 100 crystals, our DFT code's and VASP's mean charges of an element differed by 0.01 e in the median, and by about 0.3 e at most, in perchlorates, where our DFT code's match a calculation with all the electrons."}, "notes": ["Sites are numbered by element in the order of the structure's list, and are given only where an element's atoms differ by 0.05 e or more.", "A Bader charge is not an oxidation state: in a salt it's usually smaller, and in an alloy it also counts how the atoms share the space.", "Our own script averages the atoms' charges, and gives any maximum of the density on a bond between two like atoms of a non-metal or metalloid to those atoms.", "Electrons between the atoms, as in an electride, count as an atom's unless the density has a maximum there.", "The values leave out spin–orbit coupling."], "structure": {"cell": {"a": 12.545, "b": 12.557, "c": 8.833, "beta": 134.66}, "sites": [["La", "2a", 0, 0, 0], ["La", "4e", 0.25, 0.25, 0], ["Y", "2b", 0, 0.5, 0], ["Y", "2d", 0, 0.5, 0.5], ["Y", "4f", 0.25, 0.25, 0.5], ["Te", "4g", 0, 0.2555, 0], ["Te", "4h", 0, 0.2497, 0.5], ["Te", "4i", 0.2544, 0, 0.5106], ["Te", "4i", 0.2563, 0, 0.0014]], "relaxed_in": "r²SCAN+rVV10", "starting_structure": "a calculated one from the Alexandria database"}, "values": {"mean_charges_e": {"La": 1.53, "Y": 1.72, "Te": -1.43}, "charges_of_unlike_sites_e": {"Y1": 1.72, "Y2": 1.76, "Y3": 1.7, "Te1": -1.54, "Te2": -1.4, "Te3": -1.43, "Te4": -1.37}, "mean_basin_volumes_Å3": {"La": 23.6, "Y": 17.7, "Te": 44.1}}, "ground_state": {"method": "r²SCAN+rVV10", "program": "our DFT code", "energy_above_hull_meV_per_atom": 28, "magnetic_order": "none"}, "run_times": {"this_property": ["Our DFT code, r²SCAN+rVV10 single point with Bader charges (15 atoms, 192 k-points): 30 s on 16 vCPUs (AMD EPYC)."]}}